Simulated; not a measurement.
{"formula": "TbNiZn", "space_group": "P-62m", "property": "orbital make-up of the electronic states", "method": {"name": "r²SCAN, with Löwdin's projections of the states", "program": "our DFT code", "known_error": "In our tests on 61 crystals, our DFT code and VASP agreed within 0.05 eV on a centre and 1 point on a share nine times in ten, but another choice of orbitals often changes a share by 10 to 60% of itself, and typically moves a centre by 0.1 eV, or by 0.3 for an early metal's d and 0.7 for a metal's p."}, "notes": ["Our DFT code projects the states on free atoms' orbitals, made orthogonal by Löwdin's method, and our own script averages over energy, so counts and shares are approximate.", "A shell's centre is the mean energy of the middle 80% of its filled states, over all its element's atoms, and its marks are the means around their 10% and 90% points. Its count includes its share of the bonds, so a formally empty shell has one too.", "In our tests against measurement (in arXiv:1505.05245 and arXiv:2007.11150), r²SCAN put the d states of Zn and Cd 1.6 to 3.2 eV too high.", "Energies are from the Fermi level, and states are counted down to −12 eV, or −17 for Tb 5d and Zn 3d. A shell may have gaps between its marks, so its centre is a mean and needn't be a level. Weight in a distant band can pull a mark far out, and the centre too.", "Densities of states are of both spins, and are converged to about 5%, except beside narrow peaks and in dips. Those at the Fermi level are averaged over about 0.1 eV, so beside a steep edge they take in its tail.", "The rest of the states lies in shells that aren't named, such as most elements' outer s, or in no orbital, as between the atoms. Most metals' empty p shells aren't projected on, so their neighbours' counts and shares take in part of that weight.", "The d shell of Tb is wide enough to take in part of the neighbours' states, so its weight in the filled states and at the Fermi level can be too high.", "The remaining notes are on the crystal's structure and ground state.", "Tb is calculated as trivalent, with its 4f electrons held in the core, so their moment and levels are left out. Its PAW file is pslibrary's, regenerated with an added f projector that was set by agreement with VASP."], "values": {"filled_shells": {"Tb 5d": {"electrons_per_atom": 2.5, "centre_eV": -2.26, "lower_mark_eV": -5.0, "upper_mark_eV": -0.3}, "Ni 3d": {"electrons_per_atom": 9.0, "centre_eV": -1.83, "lower_mark_eV": -2.6, "upper_mark_eV": -1.2}, "Zn 3d": {"electrons_per_atom": 9.9, "centre_eV": -7.24, "lower_mark_eV": -7.5, "upper_mark_eV": -7.0}}, "states_at_the_fermi_level_per_eV_per_atom": 0.69, "mean_states_per_eV_per_atom_in_ranges_from_the_fermi_level": {"−1.5 to 0 eV": 0.68, "−0.3 to 0 eV": 0.66, "0 to 0.3 eV": 0.63, "0 to 1.5 eV": 0.6}, "shares_at_the_fermi_level_percent": {"Tb 5d": 45, "Ni 3d": 21, "the rest": 33}, "states_at_the_fermi_level_per_eV_per_atom_of_its_element": {"Tb 5d": 0.93, "Ni 3d": 0.45, "Zn 3d": 0.01}}, "structure": {"cell": {"a": 6.99, "c": 3.732}, "sites": [["Tb", "3f", 0.4108, 0, 0], ["Ni", "1a", 0, 0, 0], ["Ni", "2d", "1/3", "2/3", 0.5], ["Zn", "3g", 0.7608, 0, 0.5]], "relaxed_in": "r²SCAN", "starting_structure": "a calculated one from the Materials Project"}, "ground_state": {"method": "r²SCAN", "program": "our DFT code", "energy_above_hull_meV_per_atom": 4, "magnetic_order_without_4f_moments": "none"}, "notes_on_the_results": {"notes": ["Within 1.5 eV of the Fermi level the density of states, per eV and atom and averaged over about 0.1 eV, is highest (2.31) at the lower end of that range. Within 1.5 eV of the Fermi level it is lowest (0.34) at −0.80 eV."]}, "run_times": {"this_property": ["Our DFT code, r²SCAN single point with density of states (9 atoms, 360 k-points, 2,178-point k-mesh for the density of states): 29 s on 16 vCPUs (AMD EPYC)."]}}